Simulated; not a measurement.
{"formula": "Na2BeSiO4", "space_group": "P2_1/c", "property": "point defect", "of": {"defect": "interstitial Si"}, "method": {"name": "HSE06 supercell at one k-point, with the atoms held where r²SCAN left them after a search in PBEsol, and corrected for its size", "program": "VASP 6.6.1, with our DFT code for the band gap and the permittivities, and pydefect 0.10.1 for the correction"}, "notes": ["Charges from +4 to −2 were calculated, in a supercell of 128 atoms whose images lie 12.1 Å apart. There, at one mean-value k-point, away from Γ, VASP relaxed 26 defect structures with PBEsol, and then, with r²SCAN, the best at each charge that the defect held. A relaxation stops, often at its first step in the second functional, once it is predicted to gain under 4 meV more in the first or 8 meV in the second, and that gain is counted. One that runs out of steps may have up to 50 meV left. The size correction (after Kumagai and Oba) uses a static permittivity of 4.8 to 7.7 by axis.", "The remaining notes are on the crystal's structure and ground state.", "The gap in r²SCAN is typically 20 to 30% too narrow, by our tests."], "caution": "Some of these results are doubtful; see the notes after them.", "values": {"host_band_gap_eV": 6.53, "stable_charges": [4, 2, 0, -1], "transition_levels": [{"charges": "+4/+2", "above_valence_band_eV": 1.92, "below_conduction_band_eV": 4.61}, {"charges": "+2/0", "above_valence_band_eV": 4.3, "below_conduction_band_eV": 2.22}, {"charges": "0/-1", "above_valence_band_eV": 5.09, "below_conduction_band_eV": 1.44}]}, "structure": {"cell": {"a": 7.023, "b": 4.938, "c": 9.896, "beta": 90.03}, "sites": [["Na", "4e", 0.0015, 0.2097, 0.1102], ["Na", "4e", 0.2642, 0.6837, 0.1397], ["Be", "4e", 0.499, 0.6582, 0.412], ["Si", "4e", 0.278, 0.156, 0.3419], ["O", "4e", 0.0605, 0.2354, 0.3756], ["O", "4e", 0.3143, 0.6635, 0.8787], ["O", "4e", 0.3174, 0.207, 0.1807], ["O", "4e", 0.4385, 0.168, 0.9254]], "relaxed_in": "r²SCAN", "starting_structure": "a calculated one from the Materials Project"}, "ground_state": {"method": "r²SCAN", "program": "our DFT code", "energy_above_hull_meV_per_atom": 0, "magnetic_order": "none"}, "notes_on_the_results": {"notes": ["VASP then ran HSE06 on seven of the defect's structures and on the perfect cell, with the atoms held. Those are the states that were stable in r²SCAN or might become so, and the hybrid hasn't tested any other charge. The valence-band top is the perfect cell's highest level, moved by r²SCAN's step from its k-point to the true top, and the gap of 6.5 eV is HSE06's by our DFT code.", "As the Fermi level rises through the gap, the defect's charge goes from +4 to +2, then 0, then −1. (+4/+2) lies 1.92 eV above the valence-band top and 4.61 eV below the conduction-band bottom. It takes more than one electron at once (negative U), and there the charge +3 lies 0.24 eV higher. (+2/0) lies 4.30 eV above the valence-band top and 2.22 eV below the conduction-band bottom. It takes more than one electron at once (negative U), and there the charge +1 lies 0.79 eV higher. (0/−1) lies 5.09 eV above the valence-band top and 1.44 eV below the conduction-band bottom.", "Counting from the valence-band top, the study from r²SCAN's energies, in the same gap, has (+4/+2) at 1.92 eV; (+2/0) at 4.24 eV; (0/−1) at 5.03 eV.", "At a charge of +2, it has 3 O at 1.82 Å, and one Na atom has moved 1.8 Å away from it. At a charge of 0, it has 1 O at 1.59 Å, and one O atom has moved 1.4 Å away from it. At a charge of +4, it has 5 O at 1.75 to 1.84 Å, and one Na atom has moved 2.1 Å away from it. At a charge of −1, with one unpaired electron and 74% of the atoms' spin on one Si and one O, it has 1 O at 1.64 Å, and one O atom has moved 1.5 Å away from it.", "At a charge of 0, HSE06 leaves a force of 0.8 eV/Å, net of any in the perfect cell, on an atom, so that state might gain up to some tenths of an eV by relaxing.", "Each charge's spin was chosen at a k-point that splits degenerate levels, and in PBEsol unless another came close there, so a higher one may be the true one. Only its likeliest places were calculated, so a lower one may have been missed. At a charge of +4 it has pushed one Na so far that it may have taken that atom's site, and left that atom as the interstitial. The two may then cost less apart. Only the nearest neighbours are listed, so longer bonds may be left out.", "HSE06 often makes so wide a gap too narrow, by a few tenths of an eV or, in the widest, by over 2 eV, so levels may lie further from one edge or both than is given, and one just inside the true gap may be missed."], "on_the_method": {"known_error": "This sort of defect wasn't checked systematically, but donors' levels deeper than 0.1 eV were 0.3 eV from measured ones on average, and anion vacancies' 0.5 eV."}}, "run_times": {"this_property": ["Our DFT code, r²SCAN single point (32 atoms, 32 k-points): 15 s on 4 vCPUs (Intel Xeon 6975P-C).", "Our DFT code, HSE06 single point with band energies (32 atoms, 18 k-points, bands at 1 k-point): 2.2 min on 16 vCPUs (Intel Xeon).", "Our DFT code, r²SCAN single point with band energies (32 atoms, 72 k-points, bands at 4 k-points): 41 s on 4 vCPUs (Intel Xeon Platinum 8488C).", "Our DFT code, r²SCAN DFPT Γ-point phonons, permittivity and Born charges with their ground state (32 atoms, 32 k-points, further k-points of its own for the field's response): 40 s on 16 vCPUs (AMD EPYC).", "pydefect, finite-size charge corrections, 33 runs: 2 to 3 s each on 4 vCPUs, summing to 71 s.", "Its runs, timed or not, include those on the perfect crystal, and the semilocal search for the defect's structures."]}}